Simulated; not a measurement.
{"formula": "Y8Pd2Ag", "space_group": "C2/m", "property": "electric field gradients and quadrupole couplings", "method": {"name": "r²SCAN", "program": "our DFT code", "known_error": "In our tests on 74 crystals, none a known magnet or with a U, 83 quadrupole couplings lay typically 10% from the measured ones, but small ones can be far off, and in four salts with nearly degenerate d orbitals Fe's Mössbauer splittings were mostly 1.6 to 3 times too large."}, "notes": ["The gradients are for atoms at rest. Vzz is the tensor's principal value of largest size. A coupling is the size of eQVzz/h, for the isotope's tabulated quadrupole moment Q (Stone, IAEA, INDC(NDS)-0833, 2021). A site's number counts its element's sites in the structure's order.", "The gradient at Pd is what is left of large parts that cancel. In our repeats of gradients over 0.3 × 10²¹ V/m² that passed our other checks, our DFT code's and VASP's sizes differed by over a quarter at 3 of 36 sites of Pd and 12 of 55 of Pt.", "The gradients are those of the magnetic state, whose order, uneven filling of the orbitals or slight distortion can give a site a gradient or an asymmetry that the structure's symmetry forbids. Where it makes a site's atoms differ, the largest is given. An NQR line leaves out the hyperfine field of that order, which would split it."], "caution": "Some of these results are doubtful; see the notes after them.", "structure": {"cell": {"a": 17.866, "b": 5.147, "c": 6.836, "beta": 106.87}, "sites": [["Y", "4i", 0.0926, 0, 0.464], ["Y", "4i", 0.1729, 0, 0.9856], ["Y", "4i", 0.299, 0, 0.6691], ["Y", "4i", 0.4652, 0, 0.2169], ["Pd", "4i", 0.3183, 0, 0.2758], ["Ag", "2a", 0, 0, 0]], "relaxed_in": "r²SCAN", "starting_structure": "a calculated one from the Alexandria database"}, "values": {"sites": {"Y1": {"Vzz_1e21_V_per_m2": 3.11, "asymmetry": 0.84}, "Y2": {"Vzz_1e21_V_per_m2": -2.67, "asymmetry": 0.17}, "Y3": {"Vzz_1e21_V_per_m2": 2.54, "asymmetry": 0.9}, "Y4": {"Vzz_1e21_V_per_m2": -2.51, "asymmetry": 0.56}, "Pd": {"Vzz_1e21_V_per_m2": -11.5, "asymmetry": 0.66, "Vzz_axis": "along b", "isotope": "105Pd", "quadrupole_coupling_size_MHz": 183, "highest_NQR_line_MHz": 51.3}, "Ag": {"Vzz_1e21_V_per_m2": -1.95, "asymmetry": 0.09}}}, "ground_state": {"method": "r²SCAN", "program": "our DFT code", "energy_above_hull_meV_per_atom": 52, "magnetic_order": "ferromagnetic"}, "notes_on_the_results": {"notes": ["By Löwdin's projections, Pd's d orbitals hold 9.24 electrons, and dxy + dx²−y² − (dxz + dyz)/2 − dz² is +0.02, with z along the axis of Vzz. These counts move charge from anions to cations, so they compare only between sites with like neighbours, and to about 0.03 electron. A positive imbalance makes Vzz more positive, but uneven p orbitals, which aren't counted, often outweigh it.", "At Y1, Y2, Y3, Y4 and Ag, a coarser mesh of k-points may change the gradient by up to a quarter, or by 0.04 × 10²¹ V/m² where it is small.", "Where the asymmetry is near 1, Vzz's sign and axis say little.", "The remaining notes are on the crystal's structure and ground state.", "DFT often gives a metal weak moments that the real one lacks, so this one's may not be real."]}, "run_times": {"this_property": ["Our DFT code, r²SCAN single point with electric field gradients, 2 runs (11 atoms, spin-polarised): 70 s (320 k-points) and 2.6 min (800 k-points) on 16 vCPUs (AMD EPYC).", "Our DFT code, r²SCAN single point (11 atoms, 320 k-points, spin-polarised): 86 s on 16 vCPUs (AMD EPYC).", "Together these used 84 vCPU-minutes."]}}